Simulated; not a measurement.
{"conductor": "TiN (rock salt)", "boundary": "Σ99 (771)[1-10] symmetric tilt boundary", "disorientation_deg": 11.5, "series": ["The resistance of grain boundaries in TiN (rock salt): symmetric tilt about [1-10]", "The resistance of the Σ99 (771)[1-10] symmetric tilt boundary in cubic conductors"], "method": "Landauer transmission at zero bias between two semi-infinite perfect crystals, from plane-wave PAW DFT in our DFT code, in r²SCAN, PBEsol and LAK (the meta-GGA of Lebeda, Aschebrock and Kümmel), all on one structure. The junction's potential comes from a slab of 522 atoms, with about 15 Å or more of each crystal, k-points that span 57 Å or more, Fermi–Dirac occupations at 300 K and no search for lower electronic states. Each crystal's potential comes from a bulk run of its own. The plane waves fade out smoothly around 510 eV in r²SCAN, 480 eV in PBEsol and 570 eV in LAK. The conductance per area, G, is averaged over the electrons' energies at 300 K, with the atoms at rest, and is summed over 134 inequivalent k-points in r²SCAN, which the program refined. With G₁ and G₂ the perfect crystals' ballistic conductances, the specific resistance is 1/G − (1/G₁ + 1/G₂)/2, a formula that takes the arriving electrons' directions to be randomised. 1 fΩ m² is 10⁻¹⁵ Ω m². In r²SCAN, PBEsol and LAK we left out the program's second self-consistent run, at 300 K and on refined k-points.", "structure_found_by": "The clean boundary is flat, ordered and at 0 K. 4,561 trials on interatomic potentials, ranked by the learned potential PET-MAD, proposed its forms, at the crystal's own composition. r²SCAN relaxed the best in a periodic bicrystal, whose boundaries are about 14 Å apart, and this is the lowest that ended soundly, or the simplest that ties with it. It was then set between two perfect crystals at r²SCAN's lattice, which were held at the offset of that bicrystal's grains, and r²SCAN relaxed the 26 Å between them again, in a slab with about 7 Å or more of each.", "tests": "On 15 ordered grain boundaries in 11 conductors, 25 Å of each crystal in the slab changed the resistance by at most 0.5%. Relaxing a region about 10 Å thicker around each of those boundaries changed its resistance by at most 2%. As a second code, SIESTA with TBtrans repeated 200 of our smaller ordered boundaries in PBEsol, on the same structures and by the same formula. Of those, 95 had a guest, and 183 were drawn at random. It gave no result on 2 more. Our DFT code's whole resistance differed from SIESTA's by a median 1.3%, and by at most 20%.", "lab_check": "We found no usable measurement of the resistance of a boundary or fault in such a compound. On elemental metals' clean boundaries this method missed its lab check, as in earlier studies, since real polycrystals resisted up to several times as much.", "doubts": ["Some of these results are doubtful; see the notes after them."], "results": {"r²SCAN": {"specific_resistance_fOhm_m2": 0.496, "conductance_per_fOhm_m2": 0.7769, "perfect_crystal's_ballistic_conductance_per_fOhm_m2": 1.26, "percent_of_channels_reflected": 38.6, "program's_estimate_of_the_k_sum's_error_in_the_conductance_percent": 0.5}, "PBEsol": {"specific_resistance_fOhm_m2": 0.491, "conductance_per_fOhm_m2": 0.7794, "perfect_crystal's_ballistic_conductance_per_fOhm_m2": 1.26, "percent_of_channels_reflected": 38.3, "program's_estimate_of_the_k_sum's_error_in_the_conductance_percent": 0.5}, "LAK": {"specific_resistance_fOhm_m2": 0.492, "conductance_per_fOhm_m2": 0.7808, "perfect_crystal's_ballistic_conductance_per_fOhm_m2": 1.27, "percent_of_channels_reflected": 38.4, "program's_estimate_of_the_k_sum's_error_in_the_conductance_percent": 0.5}}, "range_across_methods_as_percent_of_their_mean": 1.1, "resistivity_that_one_such_boundary_across_a_line_every_10_nm_would_add_uOhm_cm": {"r²SCAN": 4.96, "PBEsol": 4.91, "LAK": 4.92}, "copper_calculated_likewise": {"boundary": "Σ5 (210)[001] symmetric tilt boundary", "specific_resistance_fOhm_m2": {"r²SCAN": 0.142, "PBEsol": 0.14, "LAK": 0.146}, "this_boundary's_over_that": {"r²SCAN": 3.5, "PBEsol": 3.5, "LAK": 3.4}}, "the_boundary": {"about": "In r²SCAN, for the clean boundary in the periodic bicrystal. A bond joins unlike atoms within 2.64 Å. An atom is disturbed if its neighbours lie, as a root mean square, over a tenth of the shortest bond from their places in either grain.", "lattice_constants_A": [4.232, 4.232, 4.232], "energy_J_m2": 1.861, "excess_volume_A3_per_A2": 0.35, "repeat's_area_A2": 89.1, "the_boundary's_plane_is": "a glide plane", "disturbed_atoms_per_nm2": 42.6, "net_bonds_missing_per_nm2": 11.2, "shortest_distances_A": {"bicrystal": {"N–N": 2.76, "N–Ti": 1.97, "Ti–Ti": 2.69}, "bulk": {"N–N": 2.99, "N–Ti": 2.12, "Ti–Ti": 2.99}}}, "its_electrons": {"method": "r²SCAN", "percent_reflected_at_0.15_eV_below_the_Fermi_level_at_it_and_0.15_eV_above": [40, 38, 38], "least_and_most_Bader_charge_e": {"between_the_crystals": {"N": [-1.86, -1.61], "Ti": [1.62, 1.89]}, "in_the_lower_crystal": {"Ti": 1.83, "N": -1.83}}}, "structure": {"repeat_in_the_plane_A": [[5.9852, 0.0, 0.0], [-1.4963, 14.888, 0.0]], "lower_crystal": {"fills_the_heights_below_A": 0.706, "vectors_A": [[-2.9926, 0.0, 0.0], [-1.4963, -14.888, 0.0], [0.0, -4.2108, 0.4254]], "atoms_A": [["Ti", 1.496, 1.805, 3.577], ["N", 1.496, 0.0, 6.767]]}, "atoms_between_A": [["N", 0.0, 14.282, 0.805], ["N", 2.993, 14.281, 0.805], ["Ti", 2.993, 12.174, 1.033], ["Ti", 0.0, 12.173, 1.034], ["N", 0.0, 10.077, 1.238], ["N", 2.993, 10.077, 1.239], ["Ti", 2.992, 7.977, 1.432], ["Ti", -0.001, 7.979, 1.437], ["N", 0.0, 5.867, 1.651], ["N", 2.993, 5.868, 1.652], ["Ti", 2.992, 3.757, 1.849], ["Ti", 0.001, 3.756, 1.849], ["N", 0.0, 1.648, 2.068], ["N", 2.993, 1.648, 2.068], ["Ti", 1.495, 14.426, 2.28], ["Ti", 4.49, 14.426, 2.28], ["N", 4.489, 12.327, 2.518], ["N", 1.497, 12.327, 2.518], ["Ti", 1.495, 10.224, 2.727], ["Ti", 4.489, 10.224, 2.727], ["N", 4.489, 8.126, 2.939], ["N", 1.497, 8.126, 2.939], ["Ti", 1.496, 6.027, 3.133], ["Ti", 4.489, 6.026, 3.135], ["N", 4.489, 3.911, 3.336], ["N", 1.497, 3.911, 3.337], ["Ti", 1.496, 1.795, 3.545], ["Ti", 4.489, 1.796, 3.546], ["N", 2.993, 14.575, 3.778], ["N", 0.001, 14.576, 3.778], ["Ti", 0.0, 12.469, 4.011], ["Ti", 2.993, 12.467, 4.008], ["N", 2.993, 10.378, 4.237], ["N", 0.001, 10.379, 4.238], ["Ti", 0.002, 8.287, 4.44], ["Ti", 2.994, 8.287, 4.432], ["N", 2.993, 6.178, 4.623], ["N", 0.0, 6.177, 4.622], ["Ti", 0.0, 4.071, 4.82], ["Ti", 2.993, 4.069, 4.821], ["N", 2.994, 1.943, 5.017], ["N", 0.0, 1.944, 5.016], ["Ti", 4.489, 14.71, 5.268], ["Ti", 1.499, 14.71, 5.267], ["N", 1.493, 12.622, 5.513], ["N", 4.493, 12.62, 5.513], ["Ti", 4.489, 10.532, 5.743], ["Ti", 1.501, 10.533, 5.745], ["N", 1.497, 8.438, 5.938], ["N", 4.489, 8.439, 5.938], ["Ti", 4.491, 6.343, 6.109], ["Ti", 1.497, 6.341, 6.104], ["N", 1.497, 4.215, 6.279], ["N", 4.49, 4.212, 6.278], ["Ti", 4.491, 2.082, 6.486], ["Ti", 1.498, 2.092, 6.479], ["N", 1.497, -0.022, 6.742], ["N", 4.489, -0.024, 6.744], ["Ti", 2.994, 12.761, 6.999], ["Ti", 0.003, 12.754, 7.037], ["N", 0.0, 10.68, 7.258], ["N", 2.994, 10.685, 7.26], ["Ti", 2.992, 8.596, 7.438], ["Ti", 0.0, 8.604, 7.446], ["N", 2.994, 6.487, 7.589], ["N", 0.001, 6.49, 7.59], ["Ti", 0.004, 4.375, 7.742], ["Ti", 2.991, 4.377, 7.743], ["N", 2.992, 2.238, 7.937], ["N", 0.002, 2.234, 7.938], ["Ti", 2.984, 0.107, 8.22], ["Ti", 0.008, 0.104, 8.22], ["N", 4.5, 12.912, 8.527], ["N", 1.488, 12.908, 8.528], ["Ti", 4.483, 10.839, 8.772], ["Ti", 1.498, 10.832, 8.773], ["N", 4.491, 8.754, 8.958], ["N", 1.496, 8.756, 8.959], ["Ti", 1.497, 6.664, 9.074], ["Ti", 4.489, 6.66, 9.078], ["N", 4.49, 4.516, 9.191], ["N", 1.498, 4.512, 9.199], ["Ti", 1.496, 2.363, 9.397], ["Ti", 4.489, 2.384, 9.401], ["N", 1.498, 0.261, 9.687], ["N", 4.491, 0.263, 9.692], ["Ti", 2.992, 13.019, 9.98], ["Ti", 0.0, 13.068, 10.146], ["N", 0.002, 10.995, 10.341], ["N", 2.992, 10.993, 10.344], ["Ti", 2.993, 8.932, 10.473], ["Ti", 0.004, 8.919, 10.489], ["N", 2.995, 6.795, 10.561], ["N", -0.001, 6.794, 10.562], ["Ti", 3.012, 4.678, 10.643], ["Ti", -0.017, 4.682, 10.643], ["N", 2.995, 2.52, 10.798], ["N", 0.001, 2.523, 10.797], ["Ti", -0.033, 0.375, 11.125], ["Ti", 3.031, 0.369, 11.128], ["N", 4.482, 13.254, 11.625], ["N", 1.501, 13.259, 11.628], ["Ti", 1.485, 11.186, 11.961], ["Ti", 4.51, 11.161, 11.972], ["N", 4.494, 9.049, 12.008], ["N", 1.495, 9.033, 12.011], ["Ti", 1.499, 6.885, 12.044], ["Ti", 4.49, 6.94, 12.045], ["N", 1.498, 4.785, 12.077], ["N", 4.49, 4.785, 12.09], ["Ti", 1.498, 2.77, 12.186], ["Ti", 4.492, 2.505, 12.219], ["N", 4.491, 0.553, 12.563], ["Ti", 2.999, 13.5, 12.891], ["N", 2.996, 11.273, 13.515], ["Ti", 2.994, 9.075, 13.52], ["Ti", 2.995, 4.868, 13.534], ["N", 2.994, 6.968, 13.535], ["N", 2.995, 2.805, 13.535], ["N", 0.002, 6.968, 13.535], ["N", 0.002, 2.805, 13.535], ["Ti", 0.002, 4.868, 13.536], ["Ti", 0.001, 9.075, 13.55], ["N", 0.003, 11.273, 13.555], ["Ti", 0.006, 13.5, 14.178], ["N", 1.498, 0.553, 14.507], ["Ti", 1.5, 2.505, 14.851], ["Ti", 4.491, 2.77, 14.884], ["N", 1.497, 4.785, 14.98], ["N", 4.491, 4.785, 14.993], ["Ti", 1.498, 6.94, 15.025], ["Ti", 4.491, 6.885, 15.026], ["N", 4.488, 9.033, 15.059], ["N", 1.501, 9.049, 15.061], ["Ti", 1.517, 11.161, 15.098], ["Ti", 4.477, 11.186, 15.109], ["N", 4.494, 13.259, 15.442], ["N", 1.489, 13.254, 15.445], ["Ti", 0.039, 0.369, 15.942], ["Ti", 2.959, 0.375, 15.945], ["N", 0.002, 2.52, 16.272], ["N", 2.993, 2.523, 16.273], ["Ti", 2.976, 4.682, 16.427], ["Ti", 0.019, 4.678, 16.427], ["N", 2.992, 6.794, 16.507], ["N", 0.003, 6.795, 16.509], ["Ti", 2.997, 8.919, 16.581], ["Ti", 0.0, 8.932, 16.597], ["N", -0.001, 10.993, 16.726], ["N", 2.994, 10.995, 16.729], ["Ti", 2.993, 13.068, 16.924], ["Ti", -0.001, 13.019, 17.09], ["N", 1.498, 0.263, 17.377], ["N", 4.491, 0.261, 17.383], ["Ti", 1.496, 2.384, 17.669], ["Ti", 4.489, 2.363, 17.673], ["N", 4.49, 4.512, 17.871], ["N", 1.498, 4.516, 17.879], ["Ti", 1.497, 6.66, 17.992], ["Ti", 4.49, 6.664, 17.996], ["N", 4.489, 8.756, 18.111], ["N", 1.499, 8.754, 18.111], ["Ti", 4.491, 10.832, 18.297], ["Ti", 1.49, 10.839, 18.298], ["N", 4.48, 12.908, 18.542], ["N", 1.508, 12.912, 18.543], ["Ti", 3.0, 0.104, 18.85], ["Ti", -0.008, 0.107, 18.85], ["N", 2.995, 2.234, 19.132], ["N", -0.001, 2.238, 19.132], ["Ti", -0.002, 4.377, 19.327], ["Ti", 2.997, 4.375, 19.328], ["N", 2.994, 6.49, 19.48], ["N", 0.001, 6.487, 19.48], ["Ti", 2.992, 8.604, 19.624], ["Ti", -0.001, 8.596, 19.632], ["N", 0.001, 10.685, 19.81], ["N", 2.992, 10.68, 19.812], ["Ti", 2.995, 12.754, 20.033], ["Ti", 0.001, 12.761, 20.071], ["N", 4.489, -0.022, 20.328], ["N", 1.496, -0.024, 20.326], ["Ti", 1.499, 2.082, 20.584], ["Ti", 4.491, 2.092, 20.591], ["N", 4.489, 4.215, 20.79], ["N", 1.497, 4.212, 20.792], ["Ti", 1.498, 6.343, 20.961], ["Ti", 4.49, 6.341, 20.966], ["N", 4.49, 8.438, 21.132], ["N", 1.497, 8.439, 21.132], ["Ti", 1.496, 10.532, 21.326], ["Ti", 4.494, 10.533, 21.325], ["N", 4.485, 12.622, 21.557], ["N", 1.5, 12.62, 21.556], ["Ti", 1.497, 14.71, 21.802], ["Ti", 4.491, 14.71, 21.803], ["N", 0.001, 1.943, 22.053], ["N", 2.993, 1.944, 22.053], ["Ti", 2.993, 4.071, 22.25], ["Ti", 0.001, 4.069, 22.249], ["N", 0.001, 6.178, 22.447], ["N", 2.993, 6.177, 22.447], ["Ti", 2.994, 8.287, 22.63], ["Ti", 0.001, 8.287, 22.638], ["N", 0.001, 10.378, 22.833], ["N", 2.993, 10.379, 22.832], ["Ti", 2.992, 12.469, 23.059], ["Ti", 0.0, 12.467, 23.062], ["N", 0.001, 14.575, 23.292], ["N", 2.993, 14.576, 23.292], ["Ti", 4.489, 1.795, 23.525], ["Ti", 1.496, 1.796, 23.524], ["N", 1.497, 3.911, 23.733], ["N", 4.489, 3.911, 23.733], ["Ti", 4.489, 6.027, 23.937], ["Ti", 1.496, 6.026, 23.935], ["N", 1.497, 8.126, 24.131], ["N", 4.49, 8.126, 24.131], ["Ti", 4.488, 10.224, 24.342], ["Ti", 1.497, 10.224, 24.343], ["N", 1.496, 12.327, 24.552], ["N", 4.489, 12.327, 24.552], ["Ti", 4.488, 14.426, 24.79], ["Ti", 1.497, 14.426, 24.79], ["N", 2.992, 1.648, 25.002], ["N", 0.001, 1.648, 25.002], ["Ti", 0.0, 3.757, 25.221], ["Ti", 2.993, 3.756, 25.221], ["N", 2.993, 5.867, 25.418], ["N", 0.0, 5.868, 25.418], ["Ti", -0.001, 7.977, 25.638], ["Ti", 2.992, 7.979, 25.633], ["N", 2.993, 10.077, 25.832], ["N", 0.0, 10.077, 25.831], ["Ti", 0.0, 12.174, 26.037], ["Ti", 2.993, 12.173, 26.036], ["N", 2.993, 14.282, 26.265], ["N", 0.0, 14.281, 26.264]], "upper_crystal": {"fills_the_heights_above_A": 26.364, "vectors_A": [[2.9926, 0.0, 0.0], [1.4963, 14.888, 0.0], [0.0, 4.2108, 0.4254]], "atoms_A": [["Ti", 4.489, -1.805, 17.112], ["N", 4.489, 0.0, 20.302]]}}, "notes_on_the_results": {"doubts": ["Few or none of the search's random starts led straight to this form, so a lower one may well exist.", "In the transmission's longer slab r²SCAN leaves a force of 0.22 eV/Å on a relaxed atom."]}, "run_times": ["r²SCAN relaxation between two leads, in our DFT code (370 atoms): 39 s on one H100.", "r²SCAN transmission in our DFT code (522 atoms): 558 s on one H100.", "PBEsol transmission in our DFT code (522 atoms): 465 s on one H100.", "LAK transmission in our DFT code (522 atoms): 1,016 s on one H100."]}